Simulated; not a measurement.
{"what": "The passage of one V atom through monolayer h-BN with a divacancy.", "series": ["Metals through monolayer h-BN with a divacancy (the metal changes)", "V through openings in monolayer h-BN (the opening changes)", "V through sheets with a divacancy (the sheet changes)"], "method": "Plane-wave PAW DFT in our DFT code, with a smooth cutoff about 510 eV, Gaussian smearing of 0.01 eV, a dipole correction and a search for lower electronic states at each minimum and top. Structures, and every value that names no other method, are from r²SCAN+rVV10 on Γ alone, at its own lattice constant. The values of HSE06+rVV10, rev-vdW-DF2, RPBE are single points at those structures, and not their own minima or saddles. HSE06's rVV10 has our DFT code's own fitted damping. RPBE has no dispersion. The periodic cell is neutral, with one guest, and the sheet free-standing, with no substrate, metal film or field. Energies are static, with no zero-point or thermal terms, and with collinear spin and no spin–orbit coupling.", "search": "The learned potential PET-MAD-S 1.6 proposed the structures: it dropped the atom on up to ten spots of each face (or of one, where they're alike) and put it at 16 random places in the sheet, all within 2.5 Å of the defect's middle, and relaxed 1 way through, of which 1 had its minima relaxed in DFT. The minima and tops given here were then relaxed in r²SCAN+rVV10, with every atom free and the cell fixed, the tops by a climbing elastic band. The atom was also dropped into the widest channel in r²SCAN+rVV10 itself. The path is the lowest over all those hops, which may be joined through copies by symmetry. Hops that looked far lower than the highest weren't climbed. No path was tried on which the atom stays behind in place of one of the sheet's, so a lower route may exist.", "lab_check": "The barriers are unchecked, as we found no measured one for a metal's passage through a known opening. Against related measurements, mostly on supported sheets or bulk crystals, r²SCAN+rVV10 missed two of our marks. Taking a top under the free atom's energy plus 0.3 eV as passable, it gave 4 of 5 reported outcomes (3 of them inferred with DFT's help), but not the only one that was blocked, Au at bilayer silica. For K on graphene it gave a binding 46% (0.46 eV) stronger, and a height just over 7% lower, than those on graphite, against marks of 25% and 7%. It met our marks on 6 bond lengths in graphene's holes (1.2% off on average; 4 are EXAFS fits of N-doped carbon powders) and on adatoms' sites and magnetism (5 of 6 right, but not Co's site).", "known_errors": "The search can miss a lower path or minimum. A second one, with other random starts and twice the effort, moved 5 of 58 random cases' barriers by over 0.1 eV: one down by 0.4 eV (53%), and four up by 8 to 14%. Another learned potential led DFT to a barrier over 0.1 eV lower in 2 of 27 (by 4 to 5%), and to such a deeper minimum in 1 of 28 (by 7% of its binding). Cells about twice as large moved 10 barriers by 0.05 eV on average (1.5% of their mean, but 45% of the smallest), and their binding energies by up to 7%, though the cases that depend most on the k-mesh weren't among them. In 4 cases VASP, on the same structures, differed by up to 0.02 eV in the barrier (at most 8%) and up to 0.13 eV in the binding energy (29% of that one).", "definitions": "A minimum counts if the guest has pulled none of the sheet's atoms from its place and lies within 3.3 Å of the defect's axis, or else only where no other was found. A landing is the lowest such one that an atom dropped from that side relaxed into, which can lie within the sheet, or at which the proposed paths stopped at over 0.5 Å from the middle on that side, if the way from there has the same top. A barrier is the path's top over that landing, so it leaves out the energy to get away again afterwards. The binding energy is the free atom's and the empty sheet's, less that of the deepest minimum that counts, which needn't lie on the path. A height is over the sheet's middle plane, as that lies about the atom. The solid metal is bcc V.", "empty_sheet": {"cell": "B35N35", "unstrained_lattice_constant_A": 2.499, "faces_are_alike": true, "widest_straight_channel_radius_to_the_nuclei_A": 1.9, "buckling_A": 0.02, "cell_moment_muB": {"r²SCAN+rVV10": 0.0, "HSE06+rVV10": 0.0, "rev-vdW-DF2": 0.0, "RPBE": 0.0}, "highest_filled_and_lowest_empty_level_from_the_upper_vacuum_eV": {"r²SCAN+rVV10": [-6.04, -4.43], "HSE06+rVV10": [-6.59, -4.02]}, "about": "This is the lowest form that was found from starts near the plain cut. One whose atoms have hopped to other sites could be lower.", "largest_move_as_the_opening_relaxed_A": 0.24}, "free_atom_moment_muB": {"r²SCAN+rVV10": 5.0, "HSE06+rVV10": 5.0, "rev-vdW-DF2": 5.0, "RPBE": 5.0}, "outcome": "In r²SCAN+rVV10 the opening holds the atom 7.6 eV more tightly than the perfect sheet does, so getting away costs more than passing.", "energies": {"barrier_from_above_eV": {"r²SCAN+rVV10": 0.64, "HSE06+rVV10": 0.65, "rev-vdW-DF2": 0.59, "RPBE": 0.62}, "binding_energy_eV": {"r²SCAN+rVV10": 8.26, "HSE06+rVV10": 8.17, "rev-vdW-DF2": 8.22, "RPBE": 7.5}, "top_over_the_free_atom_eV": {"r²SCAN+rVV10": -7.62, "HSE06+rVV10": -7.52, "rev-vdW-DF2": -7.63, "RPBE": -6.88}, "deepest_minimum_over_the_solid_metal_eV": {"r²SCAN+rVV10": -3.35}, "top_over_the_solid_metal_eV": {"r²SCAN+rVV10": -2.71}, "deepest_minimum_over_an_adatom_on_the_perfect_sheet_eV": {"r²SCAN+rVV10": -7.6, "HSE06+rVV10": -7.62, "rev-vdW-DF2": -7.45, "RPBE": -7.22}, "top_over_an_adatom_on_the_perfect_sheet_eV": {"r²SCAN+rVV10": -6.96, "HSE06+rVV10": -6.97, "rev-vdW-DF2": -6.86, "RPBE": -6.6}}, "agreement": {"barrier_from_above": "The 4 functionals span 0.06 eV (9% of r²SCAN+rVV10's value), and agree on the sign.", "binding_energy": "The 4 functionals span 0.76 eV (9% of r²SCAN+rVV10's value), and agree on the sign.", "top_over_the_free_atom": "The 4 functionals span 0.75 eV (10% of r²SCAN+rVV10's value), and agree on the sign."}, "rates": {"about": "log₁₀ of the passages a second of an atom at the upper landing, by Arrhenius's law with an assumed, and not calculated, attempt frequency of 10¹³ per second. It leaves out getting away on the far side, and the atom's leaving by easier ways.", "at_100_C": {"r²SCAN+rVV10": 4.4, "HSE06+rVV10": 4.2, "rev-vdW-DF2": 5.0, "RPBE": 4.6, "spread_in_decades": 0.8}, "at_400_C": {"r²SCAN+rVV10": 8.2, "HSE06+rVV10": 8.1, "rev-vdW-DF2": 8.6, "RPBE": 8.4, "spread_in_decades": 0.4}}, "landing_from_above": {"height_A": 0.88, "nearest_neighbours_A": {"N": [1.9, 1.9], "B": [2.32, 2.33]}, "guest_hirshfeld_moment_muB": 2.48, "guest_bader_charge_e": 1.28, "largest_move_of_a_sheet_atom_A": 0.43, "cell_moment_muB": {"r²SCAN+rVV10": 3.0, "HSE06+rVV10": 3.0, "rev-vdW-DF2": 3.0, "RPBE": 3.0}, "highest_filled_and_lowest_empty_level_from_the_upper_vacuum_eV": {"r²SCAN+rVV10": [-4.02, -2.58], "HSE06+rVV10": [-4.88, -2.25]}}, "top_of_the_path": {"height_A": 0.2, "nearest_neighbours_A": {"N": [1.86, 1.9, 2.4], "B": [2.08, 2.32, 2.39]}, "guest_hirshfeld_moment_muB": 2.3, "guest_bader_charge_e": 1.35, "largest_move_of_a_sheet_atom_A": 0.92, "cell_moment_muB": {"r²SCAN+rVV10": 3.0, "HSE06+rVV10": 3.0, "rev-vdW-DF2": 3.0, "RPBE": 3.0}, "highest_filled_and_lowest_empty_level_from_the_upper_vacuum_eV": {"r²SCAN+rVV10": [-4.4, -3.07], "HSE06+rVV10": [-5.15, -2.33]}, "energy_of_bending_the_sheet_alone_eV": 1.04}, "path": {"about": "From above to below, in r²SCAN+rVV10. Energies count from the landing from above, and the images' include the smearing's entropy.", "steps": [{"minimum_eV": 0.0, "height_A": 0.88, "nearest_neighbours_A": {"N": [1.9, 1.9], "B": [2.32, 2.33]}}, {"hop": "climbed", "top_eV": 0.64, "images_height_A": [0.88, 0.2, -0.63, -0.77, -0.88], "images_eV": [0.0, 0.64, 0.13, 0.02, 0.0], "images_cell_moment_muB": [3.0, 3.0, 3.0, 3.0, 3.0]}, {"minimum_eV": 0.0, "height_A": -0.88, "nearest_neighbours_A": {"N": [1.9, 1.9], "B": [2.32, 2.33]}}], "crosses_this_far_from_the_axis_A": 0.4, "higher_paths_tops_eV": [0.89]}, "structures": {"about": "Cartesian positions in Å, from r²SCAN+rVV10, of the guest and of 24 of the sheet's atoms about its way.", "cell": [[14.996, 0.0, 0.0], [-7.498, 12.987, 0.0], [0.0, 0.0, 14.0]], "empty": ["B -1.95 2.53 0.00", "N -0.71 1.88 0.00", "N -1.90 3.98 0.00", "B 1.90 -3.95 0.00", "B 0.79 -1.63 0.00", "N 1.93 -2.51 0.00", "B 1.81 0.13 0.00", "N 3.14 -0.41 0.00", "B 0.60 2.41 0.00", "N 1.81 1.63 0.00", "B -0.63 4.66 0.00", "N 0.61 3.90 0.00", "B 3.19 -1.84 0.00", "B 4.37 0.33 0.00", "B 3.07 2.43 0.00", "N -4.39 -0.34 0.00", "B -4.35 -1.78 0.00", "N -3.07 -2.48 0.00", "B -3.17 0.42 0.00", "N -1.98 -0.32 -0.01", "N -3.20 1.85 0.00", "B -0.57 -3.87 0.00", "B -1.79 -1.72 0.00", "N -0.51 -2.38 0.00"], "landing_from_above": ["V -0.26 0.15 1.07", "B -1.86 2.53 0.22", "N -0.60 1.90 0.39", "N -1.87 3.98 0.05", "B 1.87 -3.97 -0.03", "B 0.65 -1.78 0.14", "N 1.87 -2.51 0.00", "B 1.87 0.32 0.13", "N 3.11 -0.37 0.00", "B 0.62 2.56 0.17", "N 1.86 1.78 0.13", "B -0.63 4.70 -0.01", "N 0.64 3.99 0.01", "B 3.13 -1.81 -0.03", "B 4.37 0.36 -0.03", "B 3.12 2.51 0.04", "N -4.38 -0.37 0.06", "B -4.38 -1.81 0.00", "N -3.14 -2.55 0.01", "B -3.12 0.34 0.23", "N -1.94 -0.43 0.40", "N -3.12 1.80 0.21", "B -0.62 -3.96 0.04", "B -1.91 -1.82 0.18", "N -0.61 -2.50 0.14"], "top_of_the_path": ["V -0.36 -0.04 0.40", "B -1.86 2.50 0.15", "N -0.60 1.82 0.05", "N -1.87 3.95 0.05", "B 1.89 -3.97 -0.03", "B 0.75 -1.77 0.09", "N 1.92 -2.53 -0.05", "B 1.89 0.32 -0.04", "N 3.14 -0.37 -0.13", "B 0.63 2.53 -0.04", "N 1.89 1.77 -0.09", "B -0.62 4.67 -0.04", "N 0.64 3.97 -0.07", "B 3.17 -1.81 -0.12", "B 4.39 0.36 -0.16", "B 3.13 2.52 -0.12", "N -4.43 -0.37 0.20", "B -4.41 -1.81 0.14", "N -3.16 -2.54 0.19", "B -3.21 0.35 0.49", "N -2.10 -0.45 0.89", "N -3.14 1.79 0.30", "B -0.61 -3.90 0.12", "B -1.97 -1.80 0.47", "N -0.60 -2.42 0.26"]}, "run_times": ["relaxation with r²SCAN+rVV10 in our DFT code (2 atoms): 4 s on 8 vCPUs (AMD EPYC).", "starting structures, relaxed by the learned potential PET-MAD-S 1.6 (70 atoms): 67 s on 4 vCPUs (AMD EPYC).", "r²SCAN+rVV10 relaxations in our DFT code, with searches for lower electronic states, 21 runs (70 to 71 atoms): 45 to 254 s each on 16 vCPUs (AMD EPYC).", "a search for resting places and paths, by the learned potential PET-MAD-S 1.6 (71 atoms): 227 s on 8 vCPUs (AMD EPYC).", "r²SCAN+rVV10 climbing elastic band in our DFT code, with a search for lower electronic states at its top, 2 runs (71 atoms): 596 to 794 s each on 16 vCPUs (AMD EPYC).", "single points in our DFT code, with searches for lower electronic states, by r²SCAN+rVV10, rev-vdW-DF2, RPBE, 4 runs (1 to 71 atoms): 96 to 280 s each on 16 vCPUs (AMD EPYC, Intel Xeon).", "HSE06+rVV10 single point in our DFT code, started from r²SCAN+rVV10's, with searches for lower electronic states, 4 runs (1 to 71 atoms): 17 to 49 s each on one H200.", "single points in our DFT code, with searches for lower electronic states, by r²SCAN+rVV10 (70 atoms): 64 s on 16 vCPUs (AMD EPYC).", "r²SCAN+rVV10 relaxation of the solid metal in our DFT code (1 atoms): 11 s on 8 vCPUs (AMD EPYC)."]}